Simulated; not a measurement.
{"formula": "NdMn2O5", "space_group": "Pbam", "property": "lattice thermal conductivity", "of": {"temperature_K": 600}, "method": {"name": "the phonons' Boltzmann equation with three-phonon, four-phonon and isotope scattering but none by spins, and wave-like tunnelling between branches, on forces from r²SCAN+U", "program": "Our DFT code, phono3py 4.13 and FourPhonon 1.3, with our own scripts for the force constants", "known_error": "In our test of r²SCAN near 300 K on 44 crystals that are bonded in three dimensions, it lay typically 13% above single crystals' measured values and 50% above polycrystals', and one in ten was off by a factor of 2. None of those was a metal or a magnet, or held hydrogen."}, "notes": ["The conductivity is a mean over directions, for the perfect lattice as it is at 0 K, whether or not that survives to this temperature.", "The force constants were fitted to the forces in 22 randomly displaced supercells, with Born charges found by perturbation theory in our DFT code with PBEsol+U, on the crystal as relaxed in that, with a U of 3.9 eV on Mn.", "The strongest bonds set the cubic forces' share, which says little of a loosely held atom.", "The carriers' medians are weighted by the heat that each mode carries, and that of the free path needn't be the product of the other two. These medians follow whichever modes still carry the heat, so more scattering can raise them.", "Branches are counted from the lowest at each wavevector.", "The phonons' mesh has 175 wavevectors, and a listed mode's share of the heat is that of all its equivalent wavevectors together. The modes nearest Γ also stand for the longer waves that the mesh misses, so their shares, and those of the lowest frequencies, depend on the mesh.", "Tunnelling between branches is in the conductivity, and is left out of the shares of the heat and of the medians.", "The 4f levels of Nd, which scatter phonons and hold heat in a real crystal, are left out.", "An element's sites are numbered in the order in which the structure lists them.", "The heat capacity and the diffusivity too are the vibrations' alone.", "Wavevectors q are in the reciprocal axes of the conventional cell.", "Our tests of these vibrations against measurement had no crystal with a partly filled 4f shell in the core.", "The remaining notes are on the crystal's structure and ground state.", "Nd is calculated as trivalent, with its 4f electrons held in the core, so their moment and levels are left out. Its PAW file is pslibrary's, regenerated with an added f projector that was set by agreement with VASP.", "In our tests on oxides, the gap in r²SCAN with a U missed measured ones by 0.5 eV on average, and was about as often too wide as too narrow.", "r²SCAN+U can choose the wrong magnetic order, or give one to a crystal that really has none."], "values": {"conductivity_W_per_m_K": 6.2, "conductivity_by_axis_W_per_m_K": {"a": 4.9, "b": 6.3, "c": 7.4}, "isotopically_pure_conductivity_W_per_m_K": 6.2, "conductivity_in_100_nm_grains_W_per_m_K": 4.1, "conductivity_by_axis_within_one_100_nm_grain_W_per_m_K": {"a": 3.0, "b": 4.2, "c": 5.1}, "frequency_below_which_heat_is_carried_in_100_nm_grains_cm-1": {"50%": 80, "90%": 265}, "percent_of_heat_by_the_lowest_three_branches_in_100_nm_grains": 63, "lattice_thermal_diffusivity_mm2_per_s": 1.9, "isochoric_heat_capacity_MJ_per_m3_K": 3.28, "heat_carriers": {"median_free_path_nm": 48, "median_speed_km_per_s": 3.4, "median_lifetime_ps": 11, "percent_of_heat_capacity_that_carries_half_the_heat": 0.46}, "frequency_below_which_heat_is_carried_cm-1": {"50%": 66, "90%": 194}, "percent_of_heat_by_frequency_cm-1": {"0 to 50": 29, "50 to 100": 48, "100 to 150": 9, "150 to 200": 5, "200 to 250": 2, "250 to 300": 1, "300 to 350": 2, "over 350": 4}, "percent_of_heat_by_branch": {"1": 29, "2": 23, "3": 24, "4": 2, "5": 2, "6": 0, "7 to 96": 20}, "modes_that_carry_the_most_heat": [{"branch": 3, "at": "q = (0, 0, 1/7)", "equivalent_wavevectors": 2, "frequency_cm-1": 61, "speed_km_per_s": 6.9, "lifetime_ps": 24, "percent_of_heat": 4.8}, {"branch": 3, "at": "q = (1/5, 0, 0)", "equivalent_wavevectors": 2, "frequency_cm-1": 51, "speed_km_per_s": 5.6, "lifetime_ps": 24, "percent_of_heat": 3.5}, {"branch": 1, "at": "q = (0, 1/5, 0)", "equivalent_wavevectors": 2, "frequency_cm-1": 27, "speed_km_per_s": 3.5, "lifetime_ps": 71, "percent_of_heat": 3.2}, {"branch": 3, "at": "q = (1/5, 1/5, 0)", "equivalent_wavevectors": 4, "frequency_cm-1": 77, "speed_km_per_s": 6.3, "lifetime_ps": 11, "percent_of_heat": 3.2}, {"branch": 3, "at": "q = (0, 1/5, 0)", "equivalent_wavevectors": 2, "frequency_cm-1": 59, "speed_km_per_s": 7.3, "lifetime_ps": 15, "percent_of_heat": 3.0}, {"branch": 1, "at": "q = (0, 0, 1/7)", "equivalent_wavevectors": 2, "frequency_cm-1": 29, "speed_km_per_s": 3.5, "lifetime_ps": 59, "percent_of_heat": 3.0}, {"branch": 2, "at": "q = (1/5, 0, 0)", "equivalent_wavevectors": 2, "frequency_cm-1": 31, "speed_km_per_s": 3.4, "lifetime_ps": 55, "percent_of_heat": 2.8}, {"branch": 2, "at": "q = (0, 1/5, 1/7)", "equivalent_wavevectors": 4, "frequency_cm-1": 49, "speed_km_per_s": 4.1, "lifetime_ps": 23, "percent_of_heat": 2.7}], "heat_capacity_weighted_anharmonic_linewidth_percent_of_frequency": 2.1, "cubic_forces_at_classical_thermal_displacements_percent_of_harmonic": 19, "four_phonon_percent_of_heat_carrying_phonons_scattering": 5, "tunnelling_percent_of_conductivity": 9}, "structure": {"cell": {"a": 7.518, "b": 8.65, "c": 5.728}, "sites": [["Nd", "4g", 0.1414, 0.3275, 0], ["Mn", "4e", 0, 0, 0.2577], ["Mn", "4h", 0.0888, 0.6492, 0.5], ["O", "4f", 0, 0.5, 0.2781], ["O", "4g", 0.1566, 0.0515, 0], ["O", "4h", 0.1515, 0.0626, 0.5], ["O", "8i", 0.0977, 0.7943, 0.2494]], "relaxed_in": "r²SCAN+U (U = 1.7 eV on Mn)", "starting_structure": "a measured one from the Crystallography Open Database"}, "ground_state": {"method": "r²SCAN+U", "program": "our DFT code", "energy_above_hull_meV_per_atom": 0, "magnetic_order_without_4f_moments": "antiferromagnetic"}, "notes_on_the_results": {"notes": ["The forces are those of the antiferromagnetic state that was calculated, at 0 K. Its spins or orbitals then have less symmetry than the crystal, so the fit averages the force constants over their domains, and misses the harmonic forces by 0.4%. Heat that the spins carry is left out, and so is their scattering of phonons. That scattering would lower the lattice's part, above all where the spins are disordered. In our test at 300 K, MnF₂, MnO and MnTe, and NiO and Fe₂O₃ with a U, came out at 0.7 to 1.4 times their measured conductivities, but Cr₂O₃ at 3.4 times.", "The conductivity would be 5% higher without four-phonon scattering, and unchanged in the relaxation-time approximation.", "Our own correction for the longest sound waves, which phono3py's mesh samples poorly, gives 18% of the conductivity.", "The grains' walls are taken to scatter every phonon. The conductivity in grains includes 0.53 W/(m K) of tunnelling, which was calculated again with the walls' scattering added to the modes' widths. The values by axis within one grain include tunnelling.", "Tunnelling isn't calculated again for the mean values without four-phonon scattering and with one isotope of each element, but is held at 0.53 W/(m K).", "By the fitted force constants, the lowest optical mode at Γ is 105 cm⁻¹, moving the atoms mostly along a, with 49% of its kinetic energy on Nd, 26% on Mn (19% on Mn1) and 25% on O; and the lowest mode of the waves that double the cell, at q = (0, 1/2, 0), is 64 cm⁻¹, moving the atoms mostly along a, with 49% of its kinetic energy on Nd, 29% on Mn (14% on Mn2 and 14% on Mn1) and 23% on O. A mode can be low because its atoms are heavy, so these shares needn't show which atom is held most loosely.", "A separate calculation of its harmonic spectrum, by frozen waves, found no imaginary mode at its own wavevectors."]}, "run_times": {"this_property": ["Drawing of randomly displaced supercells: 6 s on 4 vCPUs (AMD EPYC).", "Our DFT code, r²SCAN+U single point, 26 runs (spin-polarised): from 91 s (256 atoms, 2 k-points) to 15 min (320 atoms, 6 k-points) on 16 vCPUs (AMD EPYC), summing to 2.4 h.", "Our DFT code, PBEsol+U single point, 2 runs (64 atoms, 12 k-points, spin-polarised): 5.1 to 5.7 min each on 4 vCPUs (AMD EPYC).", "Our DFT code, PBEsol+U single point (64 atoms, 60 k-points, spin-polarised): 3.9 min on 16 vCPUs (AMD EPYC).", "Our DFT code, PBEsol+U search for the lowest filling of the orbitals (64 atoms, 6 k-points, spin-polarised, light settings): 2.3 min on 4 vCPUs (AMD EPYC).", "Our DFT code, PBEsol+U relaxation (64 atoms, 12 k-points, spin-polarised, 6 steps): 3.7 min on 16 vCPUs (AMD EPYC).", "Our DFT code, PBEsol+U single point with band energies, 2 runs (64 atoms, 60 k-points, spin-polarised): 7.1 min (bands at 23 k-points) and 9.3 min (bands at 34 k-points) on 16 vCPUs (AMD EPYC).", "Our DFT code, PBEsol+U DFPT permittivity and Born charges with their ground state (64 atoms, 24 k-points, 96-point k-mesh for the field's response in a reduced basis, spin-polarised): 24 min on 32 vCPUs (AMD EPYC).", "phono3py and FourPhonon, phonon Boltzmann transport with three-phonon scattering and randomly sampled four-phonon processes, after a fit of force constants to given forces (32 atoms, 175 three-phonon q-points): 9.5 min on 16 vCPUs (AMD EPYC).", "Together these used 60 vCPU-hours."]}}